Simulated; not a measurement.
{"formula": "C22H16F6O2S2", "space_group": "P-1", "property": "electric field gradients and quadrupole couplings", "method": {"name": "r²SCAN+rVV10", "program": "dft", "known_error": "In our tests on 74 crystals, 83 quadrupole couplings of various elements lay typically 10% from the measured ones, and within 25% four times in five, though small ones can be far off."}, "notes": ["The gradients are for atoms at rest. Vzz is the tensor's principal value of largest size. A coupling is the size of eQVzz/h, for the isotope's tabulated quadrupole moment Q (Stone, IAEA, INDC(NDS)-0833, 2021). A site's number counts its element's sites in the structure's order.", "Our tests had no ²H. Where water or a CH₃, NH₃ or NH₄ group turns, a measured coupling is an average, and can be far smaller.", "The remaining notes are on the crystal's structure and ground state.", "In a crystal of molecules, the gap in r²SCAN+rVV10 was typically 35 to 45% narrower than by G₀W₀ in our tests."], "values": {"sites": {"C1": {"Vzz_1e21_V_per_m2": 4.4, "asymmetry": 0.04}, "C2": {"Vzz_1e21_V_per_m2": 2.99, "asymmetry": 0.2}, "C3": {"Vzz_1e21_V_per_m2": 3.0, "asymmetry": 0.13}, "C4": {"Vzz_1e21_V_per_m2": -3.03, "asymmetry": 0.1}, "C5": {"Vzz_1e21_V_per_m2": -3.08, "asymmetry": 0.4}, "C6": {"Vzz_1e21_V_per_m2": -2.62, "asymmetry": 0.42}, "C7": {"Vzz_1e21_V_per_m2": 1.89, "asymmetry": 0.07}, "C8": {"Vzz_1e21_V_per_m2": 2.87, "asymmetry": 0.39}, "C9": {"Vzz_1e21_V_per_m2": 2.72, "asymmetry": 0.12}, "C10": {"Vzz_1e21_V_per_m2": 3.06, "asymmetry": 0.18}, "C11": {"Vzz_1e21_V_per_m2": 1.83, "asymmetry": 0.41}, "H1": {"Vzz_1e21_V_per_m2": 2.87, "asymmetry": 0.06, "isotope": "2H", "quadrupole_coupling_size_MHz": 0.199, "highest_NQR_line_MHz": 0.152}, "H2": {"Vzz_1e21_V_per_m2": 2.69, "asymmetry": 0.08, "isotope": "2H", "quadrupole_coupling_size_MHz": 0.186, "highest_NQR_line_MHz": 0.143}, "H3": {"Vzz_1e21_V_per_m2": 2.9, "asymmetry": 0.07, "isotope": "2H", "quadrupole_coupling_size_MHz": 0.2, "highest_NQR_line_MHz": 0.153}, "H4": {"Vzz_1e21_V_per_m2": 2.79, "asymmetry": 0.09, "isotope": "2H", "quadrupole_coupling_size_MHz": 0.193, "highest_NQR_line_MHz": 0.149}, "H5": {"Vzz_1e21_V_per_m2": 2.68, "asymmetry": 0.07, "isotope": "2H", "quadrupole_coupling_size_MHz": 0.185, "highest_NQR_line_MHz": 0.142}, "H6": {"Vzz_1e21_V_per_m2": 2.89, "asymmetry": 0.07, "isotope": "2H", "quadrupole_coupling_size_MHz": 0.2, "highest_NQR_line_MHz": 0.153}, "H7": {"Vzz_1e21_V_per_m2": 2.91, "asymmetry": 0.1, "isotope": "2H", "quadrupole_coupling_size_MHz": 0.201, "highest_NQR_line_MHz": 0.156}, "H8": {"Vzz_1e21_V_per_m2": 2.92, "asymmetry": 0.07, "isotope": "2H", "quadrupole_coupling_size_MHz": 0.202, "highest_NQR_line_MHz": 0.155}, "O": {"Vzz_1e21_V_per_m2": 17.8, "asymmetry": 0.67, "Vzz_axis": "at 31° to its shortest bond (to C)", "isotope": "17O", "quadrupole_coupling_size_MHz": 11.0, "highest_NQR_line_MHz": 3.08}, "S": {"Vzz_1e21_V_per_m2": -28.2, "asymmetry": 0.63, "isotope": "33S", "quadrupole_coupling_size_MHz": 47.3, "highest_NQR_line_MHz": 25.2}, "F1": {"Vzz_1e21_V_per_m2": 27.6, "asymmetry": 0.03}, "F2": {"Vzz_1e21_V_per_m2": 27.5, "asymmetry": 0.01}, "F3": {"Vzz_1e21_V_per_m2": 27.6, "asymmetry": 0.05}}}, "structure": {"cell": {"a": 6.799, "b": 8.523, "c": 10.072, "alpha": 90.95, "beta": 109.15, "gamma": 114.6}, "sites": [["C", "2i", 0.0127, 0.4557, 0.1816], ["C", "2i", 0.1633, 0.9073, 0.6128], ["C", "2i", 0.1923, 0.7714, 0.5586], ["C", "2i", 0.3057, 0.1622, 0.939], ["C", "2i", 0.315, 0.526, 0.4083], ["C", "2i", 0.3558, 0.0563, 0.7025], ["C", "2i", 0.3656, 0.3946, 0.3682], ["C", "2i", 0.4145, 0.7808, 0.593], ["C", "2i", 0.394, 0.0672, 0.3182], ["C", "2i", 0.4216, 0.9309, 0.2637], ["C", "2i", 0.452, 0.6359, 0.5428], ["H", "2i", -0.01, 0.8969, 0.5861], ["H", "2i", 0.0743, 0.6837, 0.8154], ["H", "2i", 0.0406, 0.6567, 0.4901], ["H", "2i", 0.1178, 0.4993, 0.8688], ["H", "2i", 0.1272, 0.4775, 0.1215], ["H", "2i", 0.2193, 0.0534, 0.2924], ["H", "2i", 0.2653, 0.3151, 0.2628], ["H", "2i", 0.2711, 0.8149, 0.1956], ["O", "2i", 0.1398, 0.5572, 0.3214], ["S", "2i", 0.315, 0.2292, 0.7709], ["F", "2i", 0.1451, -0.0031, 0.9244], ["F", "2i", 0.2531, 0.2696, 1.005], ["F", "2i", 0.5091, 0.173, 0.0272]], "relaxed_in": "r²SCAN+rVV10", "starting_structure": "a measured one from the Crystallography Open Database"}, "ground_state": {"method": "r²SCAN+rVV10", "program": "dft", "energy_above_hull_meV_per_atom": 257, "magnetic_order": "none"}, "notes_on_the_results": {"notes": ["By Löwdin's projections, O's p orbital along the axis of Vzz holds 1.25 electrons, and the two across it 1.73 each on average. These counts move charge from anions to cations, so they compare only between sites with like neighbours, and to about 0.03 electron. In our tests such counts followed large changes of a gradient, but not always those of about 10%.", "The remaining notes are on the crystal's structure and ground state.", "Its volume ends 9% smaller than in the measured structure from which it began. The calculation leaves out thermal and zero-point expansion."]}, "run_times": {"this_property": ["r²SCAN+rVV10 single point with electric field gradients (48 atoms, 96 k-points): 22 s on 16 vCPUs (AMD EPYC).", "r²SCAN+rVV10 single point (48 atoms, 96 k-points): 36 s on 16 vCPUs (AMD EPYC).", "Together these used 15 vCPU-minutes."]}}